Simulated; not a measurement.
{"formula": "Sr2SmCu2TaO8", "space_group": "P4/mmm", "property": "relaxed structure and formation energy", "method": {"name": "r²SCAN+U (U = 3 eV on Cu)", "program": "our DFT code", "known_error": "On oxides, oxysalts and halides of mono- and divalent Cu in our tests, each left out of the fit of its elements' energies, it missed measured formation enthalpies by 0.02 eV per atom on average. Its competing phases and elements may have used one too. Put on one zero, their energies agreed within 0.13 meV per atom in nine of ten, but about one magnetic run in fifty ended in another state."}, "notes": ["A learned potential took the relaxation's first steps, and DFT finished it. No distortion of lower symmetry was looked for, except any that an order of spins or orbitals brings, so the crystal may be unstable against one.", "The values with spin–orbit coupling rest on a further run, with no atom moved and the spins started along c. All the others leave it out.", "The hull is built from a list of measured and predicted phases of these elements, in the same method. Most of those were relaxed by a learned potential and then loosely by DFT, which in a few left the potential's cell as it was.", "The energies of the metals with a U, and of O₂, F₂ and Cl₂, each have a shift that is fitted to measured formation enthalpies.", "A label such as O1 counts that element's sites, in the structure's order.", "A real form can lie above another if it is made at high pressure or temperature. DFT can also misrank two forms, as r²SCAN puts rutile above anatase, and hcp Co above bcc.", "Sm is calculated as trivalent, with its 4f electrons held in the core, so their moment and levels are left out. Its PAW file is pslibrary's, regenerated with an added f projector that was set by agreement with VASP.", "Holding 4f in the core leaves false steps in formation energy from one lanthanide to the next. In our tests against measurement, and relative to La₂O₃, the sesquioxides in plain r²SCAN are bound too weakly by 0.4 eV for each Pr, 0.25 for Nd and 0.1 for Sm, and too strongly by up to 0.1 for Tb to Er and 0.2 for Tm. Gd's and Lu's, with 4f in the valence, are 0.15 and 0.2 too weak on that scale. The steps are smaller in alloys. The energy above the hull mostly cancels these steps. A frozen 4f shell overstates the lanthanides' contraction. In our r²SCAN tests against measured cells, insulators' volumes were typically 2% too large with Pr or Nd and 1 to 2% too small with Dy to Tm, against 0.5% too large with Y, La or Lu. Sm's empty 4f level may really lie below the conduction band, and narrow the gap.", "Its gap is called direct or indirect in the zone of the magnetic cell, which is twice as large as the crystal's primitive cell and folds its bands.", "In our tests on ten oxides and oxychlorides of divalent Cu, the gap in r²SCAN with a U missed measured ones by 0.4 eV on average, and was from 1.0 too narrow to 0.4 too wide.", "Its values with spin–orbit coupling are our DFT code's without it, plus the changes that VASP finds in r²SCAN+U, since our DFT code can't add it with our PAW files that hold 4f electrons in the core.", "r²SCAN+U can choose the wrong magnetic order, or give one to a crystal that really has none."], "caution": "Some of these results are doubtful; see the notes after them.", "structure": {"cell": {"a": 3.91, "c": 11.632}, "sites": [["Sr", "2g", 0, 0, 0.2995], ["Sm", "1a", 0, 0, 0], ["Cu", "2h", 0.5, 0.5, 0.143], ["Ta", "1d", 0.5, 0.5, 0.5], ["O", "2e", 0, 0.5, 0.5], ["O", "2h", 0.5, 0.5, 0.3314], ["O", "4i", 0, 0.5, 0.1283]], "relaxed_in": "r²SCAN+U (U = 3 eV on Cu)", "before_relaxation": {"source": "a calculated one from the Materials Project", "space_group": "P4/mmm", "cell": {"a": 3.939, "c": 11.765}, "sites": [["Sr", "2g", 0, 0, 0.2994], ["Sm", "1a", 0, 0, 0], ["Cu", "2h", 0.5, 0.5, 0.1403], ["Ta", "1d", 0.5, 0.5, 0.5], ["O", "2e", 0, 0.5, 0.5], ["O", "2h", 0.5, 0.5, 0.3314], ["O", "4i", 0, 0.5, 0.128]]}}, "values": {"formation_energy_eV_per_atom": -2.718, "energy_above_hull_meV_per_atom": 19, "band_gap_eV": 1.34, "gap_is_direct": false, "least_direct_gap_eV": 1.67, "density_g_per_cm3": 7.11, "volume_Å3_per_atom": 12.7, "magnetic_order_without_4f_moments": "antiferromagnetic", "kind_of_order_is_decided_in_this_method": true, "net_moment_without_4f_moments_μB_per_formula_unit": 0.0, "formation_energy_with_spin_orbit_eV_per_atom": -2.713, "band_gap_with_spin_orbit_eV": 1.32, "dimensions_of_bonding": 3, "is_polar": false, "nearest_neighbours_Å": {"Cu–O": 1.96, "Ta–O": 1.96, "Sm–O": 2.46, "Sr–O": 2.79}, "neighbours": {"Sr": "12 O (8 at 2.79 and 4 at 3.04 Å) [SrO₁₂ cuboctahedron]", "Sm": "8 O at 2.46 Å [SmO₈ cube]", "Cu": "5 O (4 at 1.96 and 1 at 2.19 Å) [CuO₅ square pyramid]", "Ta": "6 O at 1.96 Å [TaO₆ octahedron]", "O1": "2 Ta at 1.96 Å (180° apart) and 4 Sr at 3.04 Å", "O2": "1 Ta at 1.96 Å, 1 Cu at 2.19 Å (Ta–O–Cu 180°) and 4 Sr at 2.79 Å", "O3": "2 Cu at 1.96 Å (170° apart), 2 Sm at 2.46 Å and 2 Sr at 2.79 Å"}, "shortest_distances_of_other_pairs_Å": {"Sm–Cu": 3.23, "Sr–Cu": 3.31, "Cu–Cu": 3.33, "Sr–Sm": 3.48, "Sr–Ta": 3.62, "Sr–Sr": 3.91, "Sm–Sm": 3.91, "Ta–Ta": 3.91}, "lowest_mixture_of_other_formulas": [{"formula": "Sr2SmTaO6", "space_group": "P2_1/c", "share_of_atoms": 0.714, "formation_energy_eV_per_atom": -3.499, "structure_is_by_analogy": true}, {"formula": "CuO", "space_group": "C2/c", "share_of_atoms": 0.286, "formation_energy_eV_per_atom": -0.813, "structure_is_from": "the Materials Project"}], "energy_above_that_mixture_meV_per_atom": 14}, "notes_on_the_results": {"notes": ["The formation energy is relative to fcc Sr (ferromagnetic in r²SCAN, unlike the real metal; the moments lower it by about 8 meV per atom), rhombohedral Sm, Cu's fitted energy, bcc Ta and O₂'s fitted energy.", "The crystal lies 19 meV per atom above another structure of this formula, one from the Materials Project in space group I4/mcm. That structure has a formation energy of −2.737 eV per atom and 12.5 Å³ per atom, and is listed with 28 atoms in its primitive cell. On its own mesh of k-points, that structure's gap is 1.4 eV in r²SCAN+U (a full calculation may find another magnetic order, and a gap that differs by about 1 eV).", "The relaxed crystal is itself among the listed phases, one from the Materials Project, and the Materials Project or the COD lists a sample in its space group.", "Occupations of the d shells' natural orbitals, out of 1 for each spin, with U = 3 eV on Cu: Cu, majority 1.00 × 3, 0.98, 0.97 and minority 1.00 × 3, 0.97, 0.41.", "The electrons with a U may settle in several states, and this is the lowest that a search found in this cell.", "In VASP's r²SCAN+U, the gap with spin–orbit coupling is 1.71 eV, against 1.73 eV without it. VASP's runs for spin–orbit coupling didn't start from its filling of the orbitals, and with a U they may have ended in others."]}, "run_times": {"relaxation_and_ground_state": ["Our DFT code, r²SCAN+U single point, 8 runs: from 7 s (14 atoms, 144 k-points, light settings) to 26 s (14 atoms, 144 k-points, spin-polarised, light settings) on 4 vCPUs (AMD EPYC), summing to 2.3 min.", "Our DFT code, r²SCAN+U single point, 11 runs (spin-polarised): from 11 s (28 atoms, 72 k-points, light settings) to 57 s (14 atoms, 486 k-points) on 16 vCPUs, summing to 3.5 min.", "Our DFT code, r²SCAN+U search for the lowest filling of the orbitals, 2 runs (spin-polarised, light settings): 15 s (28 atoms, 8 k-points) and 73 s (14 atoms, 16 k-points) on 4 vCPUs (AMD EPYC).", "Our DFT code, r²SCAN+U relaxation, 2 runs (spin-polarised, 6 steps): 21 s (14 atoms, 200 k-points) and 39 s (28 atoms, 100 k-points) on 16 vCPUs (AMD EPYC).", "Our DFT code, r²SCAN+U single point with band energies, 6 runs (28 atoms, 100 k-points, spin-polarised): from 18 s (bands at 3 k-points) to 32 s (bands at 28 k-points) on 16 vCPUs (AMD EPYC), summing to 2.3 min."]}}